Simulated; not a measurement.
{"formula": "K3HgF7", "space_group": "Cm", "property": "refractive index and optical absorption", "method": {"name": "r²SCAN by independent particles, moved to HSE06's gap, without excitons, local fields, phonons or spin–orbit coupling", "program": "dft", "known_error": "We have no test on magnets, and in our tests on 54 other crystals with direct gaps over 1.2 eV, it missed the refractive index measured below the gap by 3% on average."}, "notes": ["In a magnet one shift for all transitions is crude, and those within an ion's own shell, which colour many such crystals, are missing. If p, d or f levels of Hg form a band edge, spin–orbit coupling mixes them, which can brighten a weak or forbidden transition, though not one that parity forbids.", "The onsets share the error of HSE06's gap. We have no test on such magnets, and in our tests on 44 magnetic insulators of 3d metals HSE06 missed the measured gap by 0.7 eV on average.", "Coordinates of k are in the reciprocal axes of the conventional cell.", "The remaining notes are on the crystal's structure and ground state.", "r²SCAN can choose the wrong magnetic order, or give one to a crystal that really has none."], "caution": "Some of these results are doubtful; see the notes after them.", "values": {"refractive_index_at_long_wavelengths": 2.06, "electronic_permittivity": 4.44, "refractive_index_at_589_nm": 1.25, "refractive_index_at_589_nm_by_polarisation": {"at 31° from c": 0.0, "at 50° from a": 1.85, "along b": 1.9}, "birefringence_at_long_wavelengths": 0.923, "birefringence_at_589_nm": 1.9, "abbe_number": null, "onset_of_direct_absorption_at_1_per_μm_eV": 1.47, "onset_above_band_gap_eV": 0.1, "onset_of_direct_absorption_at_10_per_μm_eV": 1.47, "direct_absorption_at_589_nm_per_μm": 0, "efficiency_of_an_ideal_solar_cell_0.5_μm_thick_by_direct_absorption_percent": 21.1}, "structure": {"cell": {"a": 7.341, "b": 8.122, "c": 6.753, "beta": 108.38}, "sites": [["K", "2a", 0, 0, 0], ["K", "4b", 0.0182, 0.266, 0.5369], ["Hg", "2a", 0.4912, 0, 0.0466], ["F", "2a", 0.3458, 0, 0.2803], ["F", "2a", 0.635, 0, 0.8182], ["F", "2a", 0.8429, 0, 0.6031], ["F", "4b", 0.1598, 0.3072, 0.2107], ["F", "4b", 0.3159, 0.1781, 0.8569]], "relaxed_in": "r²SCAN", "starting_structure": "a calculated one from the Alexandria database"}, "ground_state": {"method": "r²SCAN", "program": "dft", "energy_above_hull_meV_per_atom": 44, "magnetic_order": "ferromagnetic", "kind_of_order_is_decided_in_this_method": false}, "notes_on_the_results": {"notes": ["Every transition is moved up by 0.57 eV, which makes the least direct gap 1.47 eV, as in HSE06. The band gap in HSE06 is 1.36 eV, and without phonons nothing is absorbed between the two.", "The transition across r²SCAN's least direct gap, at a point near k = (0.28, 0.33, 0.24), is weak: its Kane energy 2|p|²/m is 0.20 eV, as a mean over polarisations. The first transition at that point whose mean Kane energy is 1 eV or more lies 2.54 eV higher. But absorption is strong just above that gap, so the transition across the least direct gap doesn't describe the edge.", "The polarisations' onsets lie close together: their spread, from where one reaches 1 per μm to where all do, is 0.01 eV.", "Up to 8 eV, the mean ε₂, smoothed by 0.1 eV, has peaks of 13 at 1.5 eV, 3.1 at 2.7 eV, 2.0 at 3.3 eV and 5.1 at 4.1 eV.", "Light of 589 nm lies above the direct gap, so the index there is the real part of a complex one, which we haven't tested and which can change fast with the wavelength. The mean index rises by 0.5432 from 656 to 486 nm, for an Abbe number of 0.5, which doesn't count, since the crystal absorbs at or near those wavelengths.", "The mean indices, the absorption, its onsets and the efficiency are from n and k averaged over the three principal polarisations, whose permittivities are the eigenvalues of the complex tensor. The electronic permittivity is the mean of those eigenvalues in the static limit, and so needn't be the mean index squared. At 589 nm the three polarisations have indices of 0.00, 1.85 and 1.90, and coefficients 4πk/λ of 40, under 0.01 and under 0.01 per μm. Where the polarisations differ much, a real film or powder can be far from their mean, depending on its grains' size and orientation. For the first polarisation, ε₁ is negative, with next to no ε₂, so no transition absorbs that light and it is reflected. The index, which is the real part of a complex one, is then nearly zero. The coefficient only says how fast the light dies away inside the crystal, and counts as zero in the mean. Strong transitions at lower photon energies push at least one polarisation's ε₁ near or below zero there. Local fields and those transitions' lifetimes would move and weaken that resonance, so the values at this wavelength are only rough.", "Sunlight (AM1.5G) offers 34.2 mA/cm² above the band gap of 1.36 eV, of which a film 500 nm thick on a mirror, with no reflection at its front, absorbs 21.8 by direct transitions. With only the radiative loss of a perfect absorber with that gap, a film's efficiency would be 21.1%.", "At photon energies where a polarisation has a negative ε₁ and an ε₂ under 0.05, it reflects light and hardly absorbs it, so its k counts as zero in the absorption, the onsets and the efficiency. That holds for a uniform film, and for these smeared lines, which have no far tails. Lines with tails could absorb much of that light, and so could a film of very fine grains, unless all three ε₁ are negative. Counting that k would raise the efficiency from 21.1 to 29.3%.", "The remaining notes are on the crystal's structure and ground state.", "The crystal's relaxation moved far from the starting structure.", "The magnetic order is undecided, since the lowest states are too close to rank with confidence.", "At its size, the gap in r²SCAN is typically 20 to 40% too narrow, by our tests, and can be under half the real one."]}, "run_times": {"this_property": ["HSE06 single point with band energies (11 atoms, 45 k-points, bands at 9 k-points, spin-polarised): 63 s on 16 vCPUs (Intel Xeon).", "r²SCAN single point with independent-particle optics (11 atoms, 200 k-points, 100-point k-mesh for the optics, 88 bands, k·p interpolation between the k-points, spin-polarised): 40 s on 16 vCPUs (Intel Xeon).", "r²SCAN single point with independent-particle optics (11 atoms, 200 k-points, 1 k-point for the optics, 16 empty bands, spin-polarised): 21 s on 16 vCPUs (AMD EPYC).", "Together these used 33 vCPU-minutes."]}}